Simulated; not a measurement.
{"formula": "K2Pt(NO2)3Cl3", "space_group": "P2_1/m", "property": "electronic permittivity and Born charges", "method": {"name": "HSE06 perturbation theory, with the ions held, on the structure from r²SCAN", "program": "dft", "known_error": "In our tests of HSE06 on 19 crystals without moments, the electronic permittivity was typically 2% from the measured one, and at worst 35% too low."}, "notes": ["The indices and the reflectance, at normal incidence, hold well below the gap and above the vibrations, and the polarisability is by Clausius and Mossotti's relation. A single permittivity is a mean over directions, and the single index and the reflectance follow from the mean electronic permittivity. The principal indices are listed lowest first, and the birefringence is their spread.", "Tensors have x along a and y in the plane of a and b, and a Born tensor is that of the atom at its site's listed position, with a row for each direction of the field. An element's sites are numbered in the structure's order.", "The structure's stability wasn't tested in HSE06.", "The values leave out spin–orbit coupling.", "The remaining notes are on the crystal's structure and ground state.", "In our tests on compounds of Rh, Ir, Pd, Pt or Au with oxygen or a halogen, the gap in r²SCAN was typically 30 to 50% narrower than HSE06's, which may itself be too wide."], "caution": "Some of these results are doubtful; see the notes after them.", "structure": {"cell": {"a": 6.545, "b": 7.608, "c": 10.96, "beta": 100.12}, "sites": [["K", "2e", 0.1193, 0.25, 0.1151], ["K", "2e", 0.7048, 0.25, 0.463], ["Pt", "2e", 0.393, 0.25, 0.755], ["N", "2e", 0.5726, 0.25, 0.9316], ["N", "4f", 0.1995, 0.0559, 0.8005], ["Cl", "2e", 0.2058, 0.25, 0.5477], ["Cl", "4f", 0.3867, 0.5273, 0.3027], ["O", "2e", 0.4917, 0.25, 0.0237], ["O", "2e", 0.7589, 0.25, 0.9348], ["O", "4f", 0.1411, 0.0628, 0.9], ["O", "4f", 0.1477, 0.5611, 0.7255]], "relaxed_in": "r²SCAN", "starting_structure": "a calculated one from the Materials Project"}, "values": {"electronic_permittivity": 2.88, "refractive_index": 1.7, "principal_refractive_indices": [1.668, 1.676, 1.747], "birefringence": 0.079, "reflectance_below_the_gap": 0.067, "electronic_polarisability_Å3_per_formula_unit": 24.7, "electronic_permittivity_tensor": [[2.83, 0, -0.1], [0, 2.81, 0], [-0.1, 0, 3.01]], "born_charges_e": [{"site": "K1", "mean": 1.41, "tensor": [[1.53, 0, 0], [0, 1.35, 0], [-0.17, 0, 1.35]]}, {"site": "K2", "mean": 1.27, "tensor": [[1.08, 0, -0.14], [0, 1.32, 0], [-0.04, 0, 1.41]]}, {"site": "Pt", "mean": 1.33, "tensor": [[1.25, 0, 0.09], [0, 1.46, 0], [0.09, 0, 1.26]]}, {"site": "N1", "mean": 1.8, "tensor": [[2.31, 0, 0.05], [0, 0.44, 0], [0.17, 0, 2.65]]}, {"site": "N2", "mean": 1.8, "tensor": [[1.45, 0.81, -0.66], [0.88, 1.89, 0.33], [-0.62, 0.37, 2.06]]}, {"site": "Cl1", "mean": -0.85, "tensor": [[-0.63, 0, -0.36], [0, -0.3, 0], [-0.51, 0, -1.62]]}, {"site": "Cl2", "mean": -0.8, "tensor": [[-0.84, -0.65, 0.22], [-0.59, -1.07, 0.18], [0.28, 0.24, -0.48]]}, {"site": "O1", "mean": -1.16, "tensor": [[-0.92, 0, 0.23], [0, -0.38, 0], [0.27, 0, -2.18]]}, {"site": "O2", "mean": -1.12, "tensor": [[-1.75, 0, -0.5], [0, -0.36, 0], [-0.65, 0, -1.24]]}, {"site": "O3", "mean": -1.17, "tensor": [[-1.16, -0.46, 0.71], [-0.53, -0.91, 0.17], [0.7, 0.2, -1.43]]}, {"site": "O4", "mean": -1.18, "tensor": [[-0.89, 0.61, 0.05], [0.62, -1.67, 0.44], [0.06, 0.43, -0.97]]}]}, "measured": ["Measured on K2Pt(NO2)3Cl3 (phase not stated): refractive index 1.761 (single crystal, middle principal value, isomer with one NO2-Cl trans pair).", "Measured on K2Pt(NO2)3Cl3 (phase not stated): refractive index 1.74 (single crystal, least principal value, isomer with all NO2 trans to Cl)."], "ground_state": {"method": "r²SCAN", "program": "dft", "energy_above_hull_meV_per_atom": 5, "magnetic_order": "none"}, "notes_on_the_results": {"notes": ["Those differ slightly, which adds to the error of any difference between the runs, and can by itself fail a check.", "The field's k-mesh was a little too coarse. So HSE06's response is corrected by two thirds of the change that r²SCAN shows from that mesh to a converged one, since HSE06's electronic permittivity changed by about that share in our tests. Uncorrected, the mean electronic permittivity is 2.86."]}, "run_times": {"this_property": ["HSE06 single point (30 atoms, 6 k-points): 27 s on 16 vCPUs (Intel Xeon).", "HSE06 DFPT permittivity and Born charges with their ground state (30 atoms, 6 k-points): 19 min on 16 vCPUs (Intel Xeon).", "r²SCAN DFPT permittivity and Born charges with their ground state (30 atoms, 6 k-points): 75 s on 16 vCPUs (Intel Xeon).", "r²SCAN DFPT permittivity and Born charges with their ground state (30 atoms, 24 k-points, further k-points of its own for the field's response): 31 s on 16 vCPUs (Intel Xeon).", "Together these used 5.7 vCPU-hours."]}}